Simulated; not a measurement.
{"formula": "TeSeO4", "space_group": "Cc", "property": "point defect", "of": {"defect": "interstitial Li"}, "method": {"name": "r²SCAN supercell at one k-point, searched from several starting structures in PBEsol, corrected for its size, and set against HSE06's band edges", "program": "VASP 6.6.1, with our DFT code for the band edges and the permittivity, and pydefect 0.10.1 for the correction", "known_error": "This sort of defect wasn't checked systematically, but donors' levels deeper than 0.1 eV were 0.4 eV from measured ones on average, and anion vacancies' 0.6 eV; formation energies were 0.5 eV off for Schottky and Frenkel pairs, nearly all in halides, and a like calculation of neutral oxygen vacancies was 0.8 eV off."}, "notes": ["The band edges are HSE06's, by our DFT code, 4.2 eV apart. Aligned by the mean electrostatic potential, HSE06's valence-band top lies 0.49 eV below r²SCAN's, and its conduction-band bottom 0.32 eV above r²SCAN's, whose gap is 3.39 eV with the supercell's settings. These values leave out spin–orbit coupling, which narrows the ground state's gap by 0.13 eV. Unless it is said below, a deep level stays put while those edges move, so its depth changes by that edge's shift.", "Only its likeliest places were calculated, so a lower one may have been missed. Only the nearest neighbours are listed, so longer bonds may be left out.", "The remaining notes are on the crystal's structure and ground state.", "The gap in r²SCAN is typically 20 to 30% too narrow, by our tests.", "With spin–orbit coupling a gap in r²SCAN is usually too narrow, so it needn't be nearer the real one than the gap without."], "caution": "Some of these results are doubtful; see the notes after them.", "structure": {"cell": {"a": 8.078, "b": 12.558, "c": 4.462, "beta": 123.4}, "sites": [["Te", "4a", 0, 0.1107, 0], ["Se", "4a", 0.0014, 0.3777, 0.2583], ["O", "4a", 0.1881, 0.3902, 0.1809], ["O", "4a", 0.3146, 0.1068, 0.3123], ["O", "4a", 0.498, 0.4528, 0.885], ["O", "4a", 0.4988, 0.2544, 0.8238]], "relaxed_in": "r²SCAN", "starting_structure": "a measured one from the Crystallography Open Database"}, "values": {"stable_charges": null, "transition_levels": null, "formation_energy_with_fermi_level_at_valence_band_top_eV": null, "formation_energy_with_fermi_level_in_mid_gap_eV": null}, "ground_state": {"method": "r²SCAN", "program": "our DFT code", "energy_above_hull_meV_per_atom": 0, "magnetic_order": "none"}, "notes_on_the_results": {"notes": ["Charges from +1 to −1 were calculated, in a supercell of 60 atoms whose images lie 9.8 Å apart. There, at one mean-value k-point, away from Γ, VASP relaxed five defect structures with PBEsol, and then, with r²SCAN, the best at each charge that the defect held. A relaxation stops, often at its first step in the second functional, once it is predicted to gain under 4 meV more in the first or 8 meV in the second, and that gain is counted. One that runs out of steps may have up to 50 meV left. The size correction (after Kumagai and Oba) uses a static permittivity taken as 7 to 165 by axis. In our DFT code's perturbation theory with r²SCAN a polar vibration is too near zero in frequency to fix the permittivity, and that vibration is taken as real and very soft.", "The defect's levels aren't settled, since at a charge of −1 the whole cell rearranged. Started from the same rearrangement, the perfect supercell gains nothing that matters in PBEsol, so the rearrangement is the defect's own, and reaches too far for this cell.", "The study goes on without counting those runs of the defect, so none of the numbers below is settled. That leaves no calculated state at a charge of −1, though one there may be stable. It may lie far lower, so any formation energy below may be far too high, and any charge beyond those that were calculated is a guess. As the Fermi level rises through the gap, the defect's charge goes from +1 to 0. (+1/0) lies 3.16 eV above the valence-band top and 1.03 eV below the conduction-band bottom: its electron traps itself on a single Se (one with 3 O neighbours). That comes from the closed shell's own orbital, counted from the band edge, which avoids the self-interaction that spreads such a carrier. This level moves with that edge, so HSE06's shift is no part of its depth.", "At a charge of +1, it has 4 O at 1.98 to 2.10 Å. At a charge of 0 the defect has the trapped electron. 48% of its orbital is on one Se, with 35% in all on three O nearby. The Se's 3 bonds to O, of 1.71 to 1.73 Å, change by between −0.02 and +0.62 Å. The Se moves 0.41 Å relative to those neighbours. Another bond of 2.42 Å, between one O and one Te, shortens by 0.52 Å.", "Formation energy, not settled: 1.01 eV with the Fermi level in mid-gap (−1.09 eV at the valence-band top and 2.08 eV at the conduction-band bottom), under the conditions of growth that favour the defect most, with a chemical potential, counted from the element at 0 K, of −3.43 eV for Li, in equilibrium with elemental Se, solid Te₃SeO₈ from the Materials Project and solid Li₂SeO₃ (structure by analogy). Where the energy is below zero, the defect would form until it had moved the Fermi level.", "At a charge of 0 the defect can capture a hole from the valence-band top, which frees 3.16 eV. Its luminescence isn't settled, since its levels aren't, so these numbers are only for information. The atoms then move, by 5.7 amu^½ Å in mass-weighted distance, and give 2.19 eV to phonons, so the emission peaks at 0.97 eV. Of that relaxation, 0.40 eV is the correction for the cell's size, mostly for the ions' polarisation beyond it. The motion and its forces are only those within the cell. By the forces that set off that motion, the phonons' mean energy is 39 meV, and so the Huang–Rhys factor is 56. That makes the band 0.69 eV wide at half its height in the cold, and 0.86 eV at 300 K. The two states' parabolas cross 0.11 eV up, which is the classical barrier to capture without light. Any error in HSE06's gap passes into these energies.", "At a charge of −1 at least one starting structure didn't settle, or rearranged the whole cell, and is left out.", "These further numbers aren't settled. A state at a charge of −1 isn't counted, since the whole cell rearranged. If it is counted, then by r²SCAN's own states, at +1 and −1, without the trapped one, (+1/−1) lies 1.43 eV below the conduction-band bottom.", "The remaining notes are on the crystal's structure and ground state.", "The crystal's structure is within 0.1 Å of space group Ima2.", "The crystal's relaxation began in space group P1 with 12 atoms in the primitive cell, and ended within 0.03 Å of the higher symmetry of space group Cc."]}, "run_times": {"this_property": ["Our DFT code, r²SCAN single point (12 atoms, 45 k-points): 9 s on 4 vCPUs (AMD EPYC).", "Our DFT code, r²SCAN single point (12 atoms, 210 k-points): 10 s on 16 vCPUs (AMD EPYC).", "Our DFT code, HSE06 single point with band energies (12 atoms, 45 k-points, bands at 6 k-points): 77 s on 16 vCPUs (AMD EPYC).", "Our DFT code, r²SCAN single point with band energies (12 atoms, 112 k-points, bands at 4 k-points): 23 s on 4 vCPUs (AMD EPYC).", "Our DFT code, r²SCAN DFPT Γ-point phonons, permittivity and Born charges with their ground state (12 atoms, 45 k-points, 256-point k-mesh for the density and further k-points of its own for the field's response): 62 s on 16 vCPUs (AMD EPYC).", "Our DFT code, r²SCAN DFPT Γ-point phonons with their ground state (12 atoms, 200 k-points): 77 s on 16 vCPUs (AMD EPYC).", "pydefect, finite-size charge corrections, 13 runs: 2 to 4 s each on 4 vCPUs (AMD EPYC), summing to 38 s.", "Its runs, timed or not, include those on the perfect crystal, and any on an element, but not those behind its hull of competing phases."]}}